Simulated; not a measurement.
{"film": "amorphous In–Ga–Zn oxide (In:Ga:Zn = 5:1:3)", "defect": "one H in an oxygen vacancy", "method": "Plane-wave PAW DFT in VASP 6.6.1, with the potentials In_d, Ga_d_GW, Zn, O and H, at 450 eV, in a periodic amorphous cell of about 72 metal atoms, made self-consistent at the one k-point (¼, ¼, ¼). Each run begins with a rough one in PBEsol, which in a charged cell gives a BRMIX warning, as it starts from neutral atoms. Every run is a single point at a structure that r²SCAN relaxed in our DFT code, in a cell that a learned potential had quenched. A defect's structure is a minimum from a search about one site. It needn't be the lowest there, nor its charge the stable one. The cell has one defect for about 100 O, and a uniform background cancels any charge. Its O are matched to the perfect film's by the least movement, which also names any vacant site, and a distance from the defect is from the nearest of that site and its H. r²SCAN and LAK are meta-GGAs, and HSE06 is a screened hybrid. A shift is a core electron's binding energy, as XPS sees it, less its element's mean in the perfect cell. An initial-state shift has no hole, and is that of the depth of r²SCAN's 1s level, for the metals too. A shift with the hole comes from the cost in total energy of taking an electron from one atom's O 1s, In 3d, Ga 2p or Zn 2p shell and out of the cell, while the valence electrons relax, without spin, and the atoms and the other core electrons are held. That cost less the 1s level's depth is set against its mean over eight O, or two atoms of that metal, drawn at random from the perfect cell, and the difference is added to the initial-state shift. A defect's cell is aligned with the perfect one on the levels of the half of the atoms that lie furthest from the defect. The atoms described are any hydroxyl's O, the nearest metal to any H on metal and, where electrons are trapped, the nearby metal or pair of metals whose spheres gain most s electrons in r²SCAN. Beside an H, those must also match the metals that hold the electrons in our DFT code. If that leaves no O or no metal, the most changed one is added, which is that within 4 Å whose 1s level the defect moves most, up or down. In, Ga and Zn count as bonded to O within 2.65, 2.35 and 2.5 Å, and to H within 2.45, 2.2 and 2.25, and H to O within 1.3.", "film's_making": "The film is modelled by 6 cubic, periodic and stoichiometric cells of 168 atoms, with no surface and no hydrogen of their own. A learned potential cooled each from a melt, at 10 K/ps from 1,900 to 700 K, at no pressure. 2 more of this film's cells were dropped for beginning to crystallise. r²SCAN relaxed the cells to zero pressure, though a cube keeps a shear stress of about 1 GPa, and aged them: it put a vacancy (neutral, and +2) or a proton at each O, or a hydride beside each metal atom, relaxed, undid that and relaxed again, and kept any form that was over 0.04 eV lower with no O–O or metal–metal bond. A wider search can still find lower ones. A sputtered or ALD film isn't made so, and its structure may differ.", "known_errors": "An initial-state shift can have the wrong sign beside a defect: in our first 450 or so defects, r²SCAN's hole added 0.4 to 1.0 eV at a hydroxyl, and took 0.3 to 1.0 eV from a metal with trapped electrons, 0.2 ± 0.1 from a hydride's metal and 0.1 ± 0.2 from an O beside a vacancy. Beside a charged defect that was alone, with no free carriers, the shifts would be roughly 0.2 eV higher for each positive charge and lower for each negative one, which can be 100% of them, and that isn't added. The few drawn atoms leave the zero of the shifts with a hole unsure by about 0.04 eV, or 8% of a shift of 0.5 eV. In five defects' cells, a cutoff of 600 eV or four k-points moved r²SCAN's shifts by at most 0.01 eV, or 2% of their mean size. Between gases, such shifts were within about 5% of those of PySCF with all electrons, though each metal had only two or three gases. No larger cell was tried, and no second code has repeated a film.", "lab_check": "Against hydroxyls' measured O 1s shifts in eight crystalline hydroxides and oxyhydroxides, r²SCAN's were 14% (0.16 eV) off on average, mostly too small, which passes our bar of 25%. LAK's and HSE06's were 12% off. In amorphous InGaZnO₄, ZnGa₂O₄ and ZnAl₂O₄, seven separations of O 1s from a metal's line, less the same in that metal's own oxide, were 92% (0.23 eV) off in r²SCAN, which misses that bar, though the sources themselves scatter by 0.1 to 0.3 eV. The shifts of metal–metal bonds in GaSe and InSe had the right sign and were 33% too small, but are too few for a test. No shift at a vacancy or a hydride was checked.", "series": "XPS shifts: single H atoms in oxygen vacancies in amorphous In–Ga–Zn oxide (In:Ga:Zn = 5:1:3)", "cell": {"name": "cell 4, site 110", "atoms_with_no_defect": "In40 Ga8 Zn24 O96", "side_Å": 13.02, "film's_density_g/cm³": 6.31}, "charge": "−1", "hydrogen_is": "H on metal", "metals_about_the_vacant_site_in_the_perfect_film": "In3Zn", "atoms_within_4_Å_of_the_defect_or_described_below,_by_their_numbers_in_this_cell,_xyz_in_Å": "the vacant site: -2.01 -0.20 -1.44; H 167: 0.00 0.00 0.00; In 8: -2.81 0.16 -2.82; In 14: -0.47 -1.08 1.40; In 37: -3.07 -0.99 -0.17; Zn 48: -1.71 1.79 0.32; O 157: -2.13 0.35 1.50; In 3: -0.36 -1.96 -2.60; O 130: 1.58 -1.64 1.52; O 93: -1.17 -0.67 -4.03; O 72: 0.26 -2.66 -0.79; O 108: -0.53 2.66 -0.85; O 80: 1.66 1.64 1.69; In 5: 2.18 -1.96 -0.67; O 147: 2.98 -0.07 -0.69; O 159: -2.01 -3.25 -2.09; O 150: -1.92 -2.48 0.78; O 79: -2.11 2.46 -3.20; O 166: -4.57 1.26 -2.94; In 30: 1.26 3.10 0.21; Zn 49: 2.34 -0.06 2.43; O 89: -4.63 -2.28 -0.94; O 116: -3.82 -1.56 -3.97; O 135: -3.68 2.43 0.02; O 88: 1.53 -0.99 -2.95; In 10: 2.52 0.85 -2.45; O 109: -4.89 -0.28 0.86; In 15: -3.85 3.10 -2.05; In 28: -4.05 -3.26 -2.70; O 94: -1.09 -1.50 3.49; O 164: 2.06 2.91 -1.72", "about_this_form": ["Its H is bonded as at charge +1, and metals nearby trap the two further electrons. Except in Ga-rich films with no In, such forms nearly always lie over their site's form at +1 in HSE06, even with the Fermi level at the conduction edge."], "atoms": [{"line": "O 1s of atom 157", "is": "the most changed O within 4 Å", "neighbours_(and_how_many_O_each_metal_has)": "Zn at 1.91 Å (4 O), Zn at 1.97 Å (4 O), In at 2.20 Å (4 O), In at 2.33 Å (4 O)", "from_the_defect_Å": 2.63, "in_the_perfect_film": "Zn at 1.95 Å (4 O), Zn at 2.01 Å (4 O), In at 2.10 Å (5 O), In at 2.35 Å (5 O)", "moved_from_there_Å": 0.4, "initial-state_shift_in_r²SCAN_eV": -0.34, "of_which_the_change_from_the_perfect_film_eV": -0.56, "shift_with_the_hole_eV": {"r²SCAN": -0.54, "LAK": -0.58, "HSE06": -0.6}}, {"line": "In 3d of atom 14", "is": "the nearest metal to an H on metal", "neighbours": "O at 2.10, 2.12, 2.20 and 2.22 Å; H at 1.83 Å; nearest metal In at 3.04 Å", "from_the_defect_Å": 1.83, "in_the_perfect_film": "O at 2.04, 2.09, 2.10, 2.13 and 2.40 Å; nearest metal In at 3.04 Å", "moved_from_there_Å": 0.41, "initial-state_shift_in_r²SCAN_eV": -0.23, "of_which_the_change_from_the_perfect_film_eV": -0.43, "shift_with_the_hole_eV": {"r²SCAN": -0.36, "LAK": -0.39, "HSE06": -0.41}}, {"line": "In 3d of atom 8", "is": "a metal with a share of the trapped electrons", "neighbours": "O at 2.07, 2.20, 2.30 and 2.44 Å; nearest metal In at 2.90 Å", "from_the_defect_Å": 1.64, "in_the_perfect_film": "O at 2.03, 2.10, 2.12, 2.24 and 2.25 Å; nearest metal Zn at 3.11 Å", "moved_from_there_Å": 0.53, "s_electrons_gained_in_r²SCAN": 0.11, "initial-state_shift_in_r²SCAN_eV": 0.46, "of_which_the_change_from_the_perfect_film_eV": 0.21, "shift_with_the_hole_eV": {"r²SCAN": -0.05, "LAK": -0.07, "HSE06": -0.06}}, {"line": "In 3d of atom 37", "is": "a metal with a share of the trapped electrons", "neighbours": "O at 2.10, 2.17, 2.21 and 2.33 Å; nearest metal In at 2.90 Å", "from_the_defect_Å": 1.83, "in_the_perfect_film": "O at 2.06, 2.10, 2.10, 2.14 and 2.35 Å; nearest metal Ga at 2.96 Å", "moved_from_there_Å": 0.31, "s_electrons_gained_in_r²SCAN": 0.08, "initial-state_shift_in_r²SCAN_eV": 0.24, "of_which_the_change_from_the_perfect_film_eV": 0.13, "shift_with_the_hole_eV": {"r²SCAN": -0.26, "LAK": -0.29, "HSE06": -0.3}}], "other_atoms_within_4_Å": {"columns": "the atom (and its neighbours), its distance from the defect in Å, its initial-state shift in r²SCAN, and the change in that from the perfect film, in eV", "rows": ["Zn 48 (4 O) 2.50 0.19 0.26", "In 3 (5 O, was 6 O) 2.68 -0.29 0.10", "O 130 (In3Zn) 2.74 -0.23 -0.31", "O 93 (In3Zn) 2.76 0.17 0.06", "O 72 (In2Ga, was In3Ga) 2.78 -0.56 -0.33", "O 108 (In2Zn2) 2.84 -0.17 -0.03", "O 80 (In2Zn) 2.89 -0.56 0.00", "In 5 (6 O) 3.01 -0.20 0.03", "O 147 (In2Zn) 3.06 -0.17 0.05", "O 159 (In3Ga) 3.12 -0.14 -0.11", "O 150 (In2Ga) 3.18 -0.66 -0.32", "O 79 (In3Zn) 3.19 0.17 -0.24", "O 166 (In3) 3.31 -0.63 -0.26", "In 30 (5 O) 3.36 -0.08 0.03", "Zn 49 (4 O) 3.37 -0.44 -0.05", "O 89 (In2Ga) 3.39 -0.29 -0.18", "O 116 (In2Zn2) 3.39 0.21 -0.12", "O 135 (In3Zn) 3.43 0.18 -0.07", "O 88 (In4) 3.47 -0.58 0.03", "In 10 (5 O) 3.61 -0.12 0.00", "O 109 (In2GaZn) 3.68 0.23 -0.17", "In 15 (6 O) 3.82 0.15 -0.03", "In 28 (5 O) 3.89 0.34 -0.07", "O 94 (In2Ga) 3.95 0.11 -0.11", "O 164 (In3Ga) 3.96 0.03 0.00"]}, "initial-state_shifts_in_r²SCAN_of_the_cell's_95_O": {"mean_change_from_the_perfect_film_of_the_18_within_4_Å_eV": -0.15, "greatest_eV": {"here": 0.96, "at_the_same_sites_in_the_perfect_film": 0.92}, "number_over_+0.8_eV": {"here": 1, "at_the_same_sites_in_the_perfect_film": 1}}, "rough_addition_to_the_shifts_beside_the_defect_if_it_were_alone,_with_no_background_or_free_carriers,_as_a_point_charge_in_the_film's_calculated_static_permittivity_eV": -0.18, "mean_seconds_for_one_hole_on_16_vCPUs,_with_the_last_two_starting_from_r²SCAN's_orbitals": {"the start in PBEsol": 248, "r²SCAN": 428, "LAK": 533, "HSE06": 2858}, "run_times": ["r²SCAN ground state, with core levels and field gradients, in VASP, 2 runs (168 atoms): 595 to 646 s each on 16 vCPUs (AMD EPYC).", "single points with a core hole in r²SCAN, then LAK, then HSE06, in VASP, 4 runs (168 atoms): 3,414 to 4,830 s each on 16 vCPUs (AMD EPYC, Intel Xeon).", "LAK ground state, with core levels and field gradients, in VASP (168 atoms): 1,011 s on 16 vCPUs (AMD EPYC).", "HSE06 ground state, with core levels and field gradients, in VASP (168 atoms): 3,080 s on 16 vCPUs (Intel Xeon)."]}